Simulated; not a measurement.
{"formula": "Ga2Se2S", "space_group": "Cc", "property": "infrared spectrum", "method": {"name": "r²SCAN, from the harmonic vibrations at Γ and the Born charges", "program": "dft", "known_error": "In our tests of r²SCAN on 200 measured infrared and Raman lines of 41 crystals, half of the frequencies were within 1.6% and nine in ten within 7%, soft ones worst, but no intensity was compared with a measurement."}, "notes": ["By symmetry, the optical modes are 13A′ + 14A″, seen in both Raman and infrared spectra.", "Only a few kinds of bond are examined in naming a mode's motion, so it may also stretch others.", "The lines are at their harmonic, transverse frequencies. Stability away from Γ wasn't calculated. Intensities are areas, averaged over directions and for a mole of the formula as it's written. A relative one has the largest as 100. Brackets give the direction of the field that is absorbed. Only the main shares of the kinetic energy are given.", "The remaining notes are on the crystal's structure and ground state.", "The gap in r²SCAN is typically 20 to 30% too narrow, by our tests."], "values": {"infrared_active_lines": 27, "strongest_line_cm-1": 333, "its_intensity_km_per_mol": 321, "total_intensity_km_per_mol": 1269, "highest_polar_longitudinal_frequency_cm-1": 367, "lines": [{"frequency_cm-1": 53, "symmetry": "A′ (⊥ b)", "relative_intensity": 4, "raman_active": true, "kinetic_energy": "Se 84%, Ga 16%"}, {"frequency_cm-1": 64, "symmetry": "A″ (∥ b)", "relative_intensity": 0, "raman_active": true, "kinetic_energy": "Se 69%, Ga 27%"}, {"frequency_cm-1": 67, "symmetry": "A′ (⊥ b)", "relative_intensity": 2, "raman_active": true, "kinetic_energy": "Ga 51%, Se 39%"}, {"frequency_cm-1": 77, "symmetry": "A″ (∥ b)", "relative_intensity": 2, "raman_active": true, "kinetic_energy": "Se 68%, Ga 28%"}, {"frequency_cm-1": 86, "symmetry": "A″ (∥ b)", "relative_intensity": 0, "raman_active": true, "kinetic_energy": "Ga 53%, Se 41%"}, {"frequency_cm-1": 97, "symmetry": "A′ (⊥ b)", "relative_intensity": 0, "raman_active": true, "kinetic_energy": "Ga 69%, Se 21%"}, {"frequency_cm-1": 109, "symmetry": "A″ (∥ b)", "relative_intensity": 0, "raman_active": true, "kinetic_energy": "Se 59%, Ga 35%"}, {"frequency_cm-1": 110, "symmetry": "A′ (⊥ b)", "relative_intensity": 2, "raman_active": true, "kinetic_energy": "Se 52%, Ga 44%"}, {"frequency_cm-1": 121, "symmetry": "A″ (∥ b)", "relative_intensity": 0, "raman_active": true, "kinetic_energy": "Ga 55%, Se 40%"}, {"frequency_cm-1": 123, "symmetry": "A′ (⊥ b)", "relative_intensity": 2, "raman_active": true, "kinetic_energy": "Ga 42%, Se 40%, S 19%"}, {"frequency_cm-1": 150, "symmetry": "A″ (∥ b)", "relative_intensity": 9, "raman_active": true, "kinetic_energy": "Ga 51%, S 35%"}, {"frequency_cm-1": 170, "symmetry": "A′ (⊥ b)", "relative_intensity": 6, "raman_active": true, "kinetic_energy": "Se 43%, S 35%, Ga 22%"}, {"frequency_cm-1": 208, "symmetry": "A″ (∥ b)", "relative_intensity": 9, "raman_active": true, "kinetic_energy": "Se 60%, Ga 39%", "motion": "stretches Ga–Se"}, {"frequency_cm-1": 212, "symmetry": "A′ (⊥ b)", "relative_intensity": 35, "raman_active": true, "kinetic_energy": "Se 65%, Ga 33%", "motion": "stretches Ga–Se"}, {"frequency_cm-1": 214, "symmetry": "A″ (∥ b)", "relative_intensity": 25, "raman_active": true, "kinetic_energy": "Se 76%, Ga 22%", "motion": "stretches Ga–Se"}, {"frequency_cm-1": 219, "symmetry": "A′ (⊥ b)", "relative_intensity": 25, "raman_active": true, "kinetic_energy": "Se 63%, Ga 35%", "motion": "stretches Ga–Se"}, {"frequency_cm-1": 226, "symmetry": "A″ (∥ b)", "relative_intensity": 8, "raman_active": true, "kinetic_energy": "Ga 63%, Se 33%", "motion": "stretches Ga–Se"}, {"frequency_cm-1": 238, "symmetry": "A′ (⊥ b)", "relative_intensity": 10, "raman_active": true, "kinetic_energy": "Ga 49%, S 26%, Se 25%"}, {"frequency_cm-1": 265, "symmetry": "A″ (∥ b)", "relative_intensity": 0, "raman_active": true, "kinetic_energy": "Ga 50%, S 36%"}, {"frequency_cm-1": 271, "symmetry": "A″ (∥ b)", "relative_intensity": 25, "raman_active": true, "kinetic_energy": "Ga 48%, Se 41%", "motion": "stretches Ga–Se"}, {"frequency_cm-1": 281, "symmetry": "A′ (⊥ b)", "relative_intensity": 8, "raman_active": true, "kinetic_energy": "Ga 52%, Se 45%", "motion": "stretches Ga–Se"}, {"frequency_cm-1": 283, "symmetry": "A″ (∥ b)", "relative_intensity": 33, "raman_active": true, "kinetic_energy": "Ga 56%, Se 34%", "motion": "stretches Ga–Se"}, {"frequency_cm-1": 295, "symmetry": "A′ (⊥ b)", "relative_intensity": 9, "raman_active": true, "kinetic_energy": "Ga 51%, S 27%, Se 22%", "motion": "stretches Ga–Se and Ga–S"}, {"frequency_cm-1": 304, "symmetry": "A′ (⊥ b)", "relative_intensity": 74, "raman_active": true, "kinetic_energy": "S 62%, Ga 33%", "motion": "stretches Ga–S"}, {"frequency_cm-1": 327, "symmetry": "A″ (∥ b)", "relative_intensity": 0, "raman_active": true, "kinetic_energy": "S 88%", "motion": "stretches Ga–S"}, {"frequency_cm-1": 333, "symmetry": "A″ (∥ b)", "relative_intensity": 5, "raman_active": true, "kinetic_energy": "S 77%, Ga 19%", "motion": "stretches Ga–S"}, {"frequency_cm-1": 333, "symmetry": "A′ (⊥ b)", "relative_intensity": 100, "raman_active": true, "kinetic_energy": "S 82%, Ga 18%", "motion": "stretches Ga–S"}]}, "structure": {"cell": {"a": 11.568, "b": 6.802, "c": 7.22, "beta": 120.88}, "sites": [["Ga", "4a", 0, 0.061, 0], ["Ga", "4a", 0.1659, 0.4024, 0.4962], ["Se", "4a", 0.0278, 0.4108, 0.1043], ["Se", "4a", 0.209, 0.0944, 0.6601], ["S", "4a", 0.3668, 0.4253, 0.1241]], "relaxed_in": "r²SCAN", "starting_structure": "a calculated one from the Open Quantum Materials Database"}, "ground_state": {"method": "r²SCAN", "program": "dft", "energy_above_hull_meV_per_atom": 8, "magnetic_order": "none"}, "notes_on_the_results": {"notes": ["The Born charges, as means over directions and each element's atoms, are 2.64 for Ga, −1.62 for Se and −2.05 for S. A line's dipole needn't follow from the mean Born charges, since their principal values run from −2.35 to −0.76 for Se and from −2.60 to −1.07 for S."]}, "run_times": {"this_property": ["r²SCAN DFPT Γ-point phonons, permittivity and Born charges with their ground state (10 atoms, 4×4×4 k-mesh, further k-points of its own for the field's response): 61 s on 16 vCPUs (AMD EPYC)."]}}